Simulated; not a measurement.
{"formula": "MgHg2S3", "space_group": "Imm2", "property": "point defect", "of": {"defect": "S vacancy", "site": ["S", "4d", 0, 0.161, 0.2455]}, "method": {"name": "HSE06 supercell at one k-point, with the atoms held where r²SCAN+rVV10 left them after a search in PBEsol, and corrected for its size", "program": "VASP 6.6.1, with our DFT code for the band gap and the permittivities, and pydefect 0.10.1 for the correction", "known_error": "Seven anion vacancies' levels were 0.5 eV from measured ones on average."}, "notes": ["Charges from +2 to −2 were calculated, in a supercell of 48 atoms whose images lie 10.1 Å apart. There, at one mean-value k-point, away from Γ, VASP relaxed 14 defect structures with PBEsol, and then, with r²SCAN+rVV10, the best at each charge that the defect held. A relaxation stops, often at its first step in the second functional, once it is predicted to gain under 4 meV more in the first or 8 meV in the second, and that gain is counted. One that runs out of steps may have up to 50 meV left. The size correction (after Kumagai and Oba) uses a static permittivity of 13.0 to 15.6 by axis. Of two sites it is on the one that is lowest at a charge of +2, by 0.43 eV in PBEsol. Its other charges were started only there, and on another site its levels may differ.", "The remaining notes are on the crystal's structure and ground state.", "Without spin–orbit coupling, a narrow gap in r²SCAN+rVV10 of a compound of Sb, Te, Hg or Tl can be too wide as well as too narrow."], "caution": "Some of these results are doubtful; see the notes after them.", "values": {"host_band_gap_eV": 1.54, "stable_charges": [2, 0], "transition_levels": [{"charges": "+2/0", "above_valence_band_eV": 1.22, "below_conduction_band_eV": 0.32}]}, "structure": {"cell": {"a": 4.125, "b": 12.313, "c": 5.781}, "sites": [["Mg", "2a", 0, 0, 0], ["Hg", "4d", 0, 0.3348, 0.0057], ["S", "2b", 0, 0.5, 0.2739], ["S", "4d", 0, 0.161, 0.2455]], "relaxed_in": "r²SCAN+rVV10", "starting_structure": "a calculated one from the Alexandria database"}, "ground_state": {"method": "r²SCAN+rVV10", "program": "our DFT code", "energy_above_hull_meV_per_atom": 54, "magnetic_order": "none"}, "notes_on_the_results": {"notes": ["VASP then ran HSE06 on five of the defect's structures and on the perfect cell, with the atoms held. Those are the states that were stable in r²SCAN or might become so, and the hybrid hasn't tested any other charge. The valence-band top is the perfect cell's highest level, moved by r²SCAN's step from its k-point to the true top, and the gap of 1.5 eV is HSE06's by our DFT code. These values leave out spin–orbit coupling, which narrows the ground state's gap by 0.02 eV.", "As the Fermi level rises through the gap, the defect's charge goes from +2 to 0. (+2/0) lies 1.22 eV above the valence-band top and 0.32 eV below the conduction-band bottom. It takes more than one electron at once (negative U), and there the charge +1 lies 0.28 eV higher by a hydrogen-like estimate. No negative state was found to be stable in the gap (though the crossing (0/−1) lies only 0.46 eV inside the conduction band).", "Counting from the valence-band top, the study from r²SCAN+rVV10's energies, in the same gap, has (+2/0) at 0.91 eV.", "At a charge of +2, its nearest Mg (at first 2.44 Å away) moves about 0.6 Å outwards, and its 3 nearest Hg (at first 2.55 Å away) move about 0.6 Å outwards. At a charge of 0, its nearest Mg (at first 2.44 Å away) moves about 0.4 Å outwards, and its 3 nearest Hg (at first 2.55 Å away) move about 0.65 Å inwards.", "Another form of this crystal is 1 meV per atom lower, so this one may be unstable to a distortion that this supercell can't hold."]}, "run_times": {"this_property": ["Our DFT code, r²SCAN single point, 2 runs (6 atoms): 4 s (64 k-points) and 12 s (243 k-points) on 4 vCPUs (Intel Xeon 6975P-C).", "Our DFT code, r²SCAN single point with band energies (6 atoms, 144 k-points, bands at 162 k-points): 7 s on 16 vCPUs (AMD EPYC).", "Our DFT code, r²SCAN single point with band energies (6 atoms, 144 k-points, bands at 4 k-points): 7 s on 4 vCPUs (Intel Xeon Platinum 8488C).", "Our DFT code, HSE06 single point (6 atoms, 135 k-points): 48 s on 16 vCPUs (AMD EPYC).", "Our DFT code, r²SCAN single point with band energies (6 atoms, 135 k-points, bands at 4 k-points): 10 s on 4 vCPUs (AMD EPYC).", "Our DFT code, r²SCAN DFPT Γ-point phonons, permittivity and Born charges with their ground state (6 atoms, 144 k-points, 972-point k-mesh for the density and further k-points of its own for the field's response): 58 s on 16 vCPUs (AMD EPYC).", "pydefect, finite-size charge corrections, 20 runs: 2 to 3 s each on 4 vCPUs, summing to 49 s.", "Its runs, timed or not, include those on the perfect crystal, and the semilocal search for the defect's structures."]}}